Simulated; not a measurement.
{"formula": "RbCuFeBr5", "space_group": "P1", "property": "orbital make-up of the electronic states", "method": {"name": "r²SCAN+U+rVV10 (U = 2.5 eV on Fe), with Löwdin's projections of the states", "program": "our DFT code", "known_error": "In our tests on eleven compounds of Cr to Ni, VASP's U, which acts on other orbitals than our DFT code's, gave the d states 1 to 9 points more of the valence edge, in one made the lowest empty state another band's, and moved the d states' centre up by up to 0.4 eV and the anion's p down by up to 0.6 in the five where those were compared, while another choice of orbitals often changes a share by 10 to 60% of itself."}, "notes": ["Our DFT code projects the states on free atoms' orbitals, made orthogonal by Löwdin's method, and our own script averages over energy, so counts and shares are approximate.", "A shell's centre is the mean energy of the middle 80% of its filled states, over all its element's atoms, and its marks are the means around their 10% and 90% points. Its count includes its share of the bonds, so a formally empty shell has one too.", "Energies are from the valence-band top, and states are counted down to −12 eV, or −17 for Rb 4p and Br 4p. A shell may have gaps between its marks, so its centre is a mean and needn't be a level. Weight in a distant band can pull a mark far out, and the centre too.", "The U lowers the filled states of the shell that it acts on and raises the empty ones, so these figures depend on its size.", "The shares of the highest filled and the lowest empty state are means over any states that are degenerate with them. Those within 0.3 eV can differ, since a flatter band nearby can outweigh that state.", "The rest of the states lies in shells that aren't named, such as most elements' outer s, or in no orbital, as between the atoms. Most metals' empty p shells aren't projected on, so their neighbours' counts and shares take in part of that weight.", "These states are calculated without spin–orbit coupling, which would split Br 4p and Rb 4p.", "The remaining notes are on the crystal's structure and ground state.", "r²SCAN binds monovalent Cu in halides too weakly against divalent Cu and the metal, by 0.3 to 0.5 eV for each Cu atom in our tests against measurement. So it makes the real CuCl, CuBr and CuI unstable, and halides with less Cu too stable.", "r²SCAN+U+rVV10 can choose the wrong magnetic order, or give one to a crystal that really has none."], "caution": "The crystal's structure or ground state is in some doubt; see the notes after the results.", "values": {"filled_shells": {"Rb 4p": {"electrons_per_atom": 6.0, "centre_eV": -9.75, "lower_mark_eV": -9.8, "upper_mark_eV": -9.7}, "Cu 3d": {"electrons_per_atom": 9.5, "centre_eV": -2.15, "lower_mark_eV": -3.7, "upper_mark_eV": -0.9}, "Fe 3d": {"electrons_per_atom": 6.2, "centre_eV": -4.09, "lower_mark_eV": -5.6, "upper_mark_eV": -0.7}, "Br 4p": {"electrons_per_atom": 5.6, "centre_eV": -2.21, "lower_mark_eV": -4.3, "upper_mark_eV": -0.9}}, "shares_within_0.3_eV_of_the_valence_band_top_percent": {"Br 4p": 45, "Fe 3d": 38, "Cu 3d": 15, "the rest": 3}, "shares_within_0.3_eV_of_the_conduction_band_bottom_percent": {"Br 4p": 47, "Cu 3d": 40, "Fe 3d": 10, "the rest": 3}, "shares_of_the_highest_filled_state_percent": {"Br 4p": 45, "Fe 3d": 40, "Cu 3d": 13, "the rest": 2}, "shares_of_the_lowest_empty_state_percent": {"Br 4p": 43, "Cu 3d": 37, "Fe 3d": 17, "the rest": 3}}, "structure": {"cell": {"a": 7.498, "b": 7.697, "c": 8.996, "alpha": 100.19, "beta": 101.32, "gamma": 104.37}, "sites": [["Rb", "1a", 0, 0, 0], ["Rb", "1a", 0.3085, 0.7212, 0.4712], ["Cu", "1a", 0.6454, 0.3535, 0.7344], ["Cu", "1a", 0.6587, 0.3672, 0.2349], ["Fe", "1a", 0.3467, 0.6574, 0.9691], ["Fe", "1a", 0.9675, 0.0638, 0.502], ["Br", "1a", 0.0598, 0.6034, 0.771], ["Br", "1a", 0.2557, 0.1222, 0.704], ["Br", "1a", 0.3564, 0.4211, 0.1193], ["Br", "1a", 0.4245, 0.9403, 0.1654], ["Br", "1a", 0.5468, 0.3886, 0.4701], ["Br", "1a", 0.5877, 0.6519, 0.822], ["Br", "1a", 0.7196, 0.0628, 0.6466], ["Br", "1a", 0.7669, 0.3321, 0.9988], ["Br", "1a", 0.8848, 0.7793, 0.3016], ["Br", "1a", 0.9589, 0.305, 0.3519]], "relaxed_in": "r²SCAN+U+rVV10 (U = 2.5 eV on Fe)", "starting_structure": "a calculated one from the Alexandria database"}, "ground_state": {"method": "r²SCAN+U+rVV10", "program": "our DFT code", "energy_above_hull_meV_per_atom": 53, "magnetic_order": "antiferromagnetic", "kind_of_order_is_decided_in_this_method": false}, "notes_on_the_results": {"notes": ["The highest energy at which Rb 4p holds most of the states is −9.71 eV, and the next band begins 4.00 eV above that.", "The remaining notes are on the crystal's structure and ground state.", "The crystal's relaxation began in space group C2/c with 16 atoms in the primitive cell, and didn't keep that symmetry.", "The electrons with a U may settle in several states, and this is the lowest that a search found in this cell.", "The crystal has moments on Cu, which has no U, and in our tests on such compounds the gap in r²SCAN+U+rVV10 was typically a third of HSE06's."]}, "run_times": {"this_property": ["Our DFT code, r²SCAN+U+rVV10 single point with density of states (32 atoms, 36 k-points, 240-point k-mesh for the density of states, spin-polarised): 15 min on 16 vCPUs (Intel Xeon)."]}}